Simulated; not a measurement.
{"formula": "MoO3", "space_group": "Pnma", "property": "a calculation that gave no result", "of": "the cohesive energy, and the share of it that comes from correlation", "method": {"name": "AFQMC on cohesion, starting from the crystal as relaxed in r²SCAN+rVV10", "program": "Our DFT code; VASP 6.6.1", "in_general": "Auxiliary-field quantum Monte Carlo (AFQMC), without a constraint, in a supercell of up to 168 electrons, carried to the infinite crystal by Hartree–Fock and the random-phase approximation (RPA). It leaves out vibrations and spin–orbit coupling. Our DFT code does the random walk, with harder atomic datasets than a ground state's, at their own cutoff. VASP gives Hartree–Fock and the RPA. Our own scripts choose the supercells, extrapolate in the basis and the k-mesh, and add the parts."}, "notes": ["Its times may leave out other runs that it had begun."], "structure": {"cell": {"a": 13.766, "b": 3.677, "c": 3.907}, "sites": [["Mo", "4c", 0.105, 0.25, 0.0779], ["O", "4c", 0.0889, 0.25, 0.5205], ["O", "4c", 0.2256, 0.25, 0.0345], ["O", "4c", 0.4338, 0.25, 0.4999]], "relaxed_in": "r²SCAN+rVV10", "starting_structure": "a measured one from the Crystallography Open Database"}, "notes_on_the_results": {"notes": ["Our DFT code calculated the energy by auxiliary-field quantum Monte Carlo (AFQMC) for the structure that r²SCAN+rVV10 relaxed, in a supercell of 16 atoms at one k-point, with a basis made from PBEsol's orbitals. VASP carried it to the infinite crystal by the random-phase approximation (RPA) on Hartree–Fock orbitals. There is no value, since the walk, which has no constraint, lost its mean phase in this supercell, so that its energy may be off by more than its error. Its energies give a cohesive energy of 5.54 ± 0.13 eV per atom, which is too unsure to count as a value. On the same structure, Hartree–Fock gives 2.09 eV per atom, and with the RPA's correlation on its orbitals it gives 4.63."]}, "run_times": {"this_calculation": ["Our DFT code, PBEsol ground state (16 atoms, 16 k-points): 4 s on 4 vCPUs (AMD EPYC).", "Our DFT code, free-projection AFQMC energy with its PBEsol orbitals (16 atoms, 1 k-point, 96 correlated electrons, 312 orbitals, statistical error of 1.6 meV per atom): 22 min on 32 vCPUs (AMD EPYC).", "Our DFT code, free-projection AFQMC energy with its PBEsol orbitals (16 atoms, 1 k-point, 96 correlated electrons, 576 orbitals, statistical error of 1.9 meV per atom): 2.2 h on 60 vCPUs (AMD EPYC)."]}}